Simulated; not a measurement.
{"formula": "Sn3GeO8", "space_group": "Immm", "property": "Mössbauer parameters", "of": {"nucleus": "119Sn"}, "method": {"name": "r²SCAN", "program": "dft", "known_error": "In our tests its isomer shifts missed 27 measured ones by 0.12 mm/s on average, and its splittings were typically a quarter off, and too large for tin(II)."}, "notes": ["The parameters are for atoms at rest. Velocities are for the γ ray of 23.87 keV. The splitting has the sign of eQVzz, for the excited level's tabulated quadrupole moment Q of −132 mb (Stone, IAEA, INDC(NDS)-0833, 2021). A site's number counts its element's sites in the structure's order.", "The isomer shift is against CaSnO₃ or SnO₂, from the density at the nucleus by a straight line that is fitted to the measured shifts of 27 sites. How well it ranks similar crystals hasn't been tested.", "Spin–orbit coupling is left out, which can move the gradients at and beside Sn. In our tests it moved some heavy elements' by next to nothing, and Bi's in Bi₂Se₃ by over half.", "The remaining notes are on the crystal's structure and ground state.", "The gap of an oxide of Zn, Cd, In or tetravalent Sn in r²SCAN is often half the real one."], "structure": {"cell": {"a": 6.239, "b": 6.609, "c": 6.627}, "sites": [["Sn", "2a", 0, 0, 0], ["Sn", "4f", 0.2494, 0.5, 0], ["Ge", "2b", 0, 0.5, 0.5], ["O", "4g", 0, 0.3028, 0], ["O", "4h", 0, 0.2028, 0.5], ["O", "8m", 0.2675, 0, 0.1874]], "relaxed_in": "r²SCAN", "starting_structure": "an ordered model of a disordered alloy, made by putting other elements into a structure from the Materials Project or the Crystallography Open Database and relaxing it with the learned potential PET-OMat"}, "values": {"sites": {"Sn1": {"isomer_shift_mm_per_s": 0.03, "quadrupole_splitting_mm_per_s": -0.96, "Vzz_1e21_V_per_m2": 11.4, "asymmetry": 0.23, "Vzz_axis": "along c"}, "Sn2": {"isomer_shift_mm_per_s": 0.04, "quadrupole_splitting_mm_per_s": 0.4, "Vzz_1e21_V_per_m2": -4.87, "asymmetry": 0.04, "Vzz_axis": "along a"}}, "mean_isomer_shift_mm_per_s": 0.04}, "ground_state": {"method": "r²SCAN", "program": "dft", "energy_above_hull_meV_per_atom": 35, "magnetic_order": "none"}, "notes_on_the_results": {"notes": ["By Löwdin's projections, Sn1's valence shell holds 0.80 s and 1.43 p electrons, of which the p orbital along the axis of Vzz holds 0.46 electrons, and the two across it 0.48 each on average; Sn2's valence shell holds 0.80 s and 1.43 p electrons, of which the p orbital along the axis of Vzz holds 0.48 electrons, and the two across it 0.48 each on average. These counts move charge from anions to cations, so they compare only between sites with like neighbours, and to about 0.03 electron. In our tests an imbalance of under 0.2 electron followed the gradient poorly. In a few test crystals an s electron was worth about +3.6 mm/s of shift, and a p electron −0.4."]}, "run_times": {"this_property": ["r²SCAN single point with electric field gradients (12 atoms, 256 k-points): 9 s on 4 vCPUs (AMD EPYC).", "r²SCAN single point (12 atoms, 256 k-points): 9 s on 4 vCPUs (AMD EPYC).", "Together these used 72 vCPU-seconds."]}}